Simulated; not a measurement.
{"formula": "CuMnO3F", "space_group": "Imma", "property": "surface energy and work function", "of": {"face": "(0 1 1)", "terminations": ["half a plane of F, with 2 O at 0.29 Å beneath it as cut", "half a plane of F, with O at 0.27 Å beneath it as cut"]}, "method": {"name": "r²SCAN on a slab", "program": "dft", "known_error": "In our r²SCAN tests on four faces of Fe and Ni, work functions were 0.25 to 1.0 eV too low, and Fe's mean surface energy matched measurement; other magnets' are untested."}, "notes": ["The slab was started in the crystal's magnetic order, and no other was tried at the face.", "The surface stress is rough: in our test on one face of a metal, it went from 0.8 to 1.9 N/m with the mesh and the thickness.", "The moments are sizes, for each element's outermost atoms, however deep those lie. Each is within a sphere whose radius is about 0.4 of its atom's shortest bond, so a change in that bond at the face changes the value by that alone.", "The cut leaves half of one plane on each side, and a face that ends in a whole plane can have very different values.", "The cut breaks 7.7 Cu–O (1.85 Å), 3.9 Cu–F (2.13 Å), 3.9 Mn–O (1.90 Å) and 1.9 Mn–F (1.85 Å) bonds per nm², for the two new faces together.", "The slab's two sides differ, so its energy and stress are their means, and any pair of numbers is in the order of the terminations.", "The slab's atoms weren't shaken in DFT, so any distortion that orders the orbitals at the face may have been missed. In our tests with a U on six faces whose ions have a choice of orbitals, shaking lowered two surface energies, by 12 and 23%.", "The slab is bare and stoichiometric. A learned potential (PET-OMat) chose its cut and starting positions, from which r²SCAN relaxed it, with its middle held. A reconstruction may have been missed, and no other thickness was tried.", "The remaining notes are on the crystal's structure and ground state.", "r²SCAN binds monovalent Cu in oxides too weakly against divalent Cu and the metal, by about 0.1 eV for each Cu atom in our test against measurement. So it makes Cu₂O unstable against CuO and Cu, though the real one is stable.", "Without a U, r²SCAN can turn an insulating oxide or halide with moments into a metal.", "r²SCAN can give a metal moments that are too large, or that the real one lacks, and can choose the wrong order."], "caution": "Some of these results are doubtful; see the notes after them.", "structure": {"cell": {"a": 5.851, "b": 6.043, "c": 6.445}, "sites": [["Cu", "4c", 0.25, 0.25, 0.25], ["Mn", "4e", 0, 0.25, 0.7233], ["O", "4e", 0, 0.25, 0.4291], ["O", "8g", 0.25, 0.5555, 0.25], ["F", "4e", 0, 0.25, 0.01]], "relaxed_in": "r²SCAN", "starting_structure": "a calculated one, made by putting other elements into a structure from the Materials Project or the Crystallography Open Database and relaxing it with the learned potential PET-OMat", "slab": {"atoms": 96, "thickness_A": 17.6, "surface_cell": {"a": 5.85, "b": 8.83, "gamma": 90.0}}}, "values": {"mean_surface_energy_J_per_m2": 1.28, "work_function_eV": [7.77, 7.17], "mean_tensile_surface_stress_averaged_over_directions_N_per_m": 1.1, "outer_atoms_move_out_from_slab_middle_A": [{"F": 0.12}, {"F": 0.19}], "moment_within_spheres_of_topmost_atoms_μB": [{"Mn": {"least": 1.95, "greatest": 2.33}}, {"Mn": 2.39}], "their_moment_within_spheres_in_the_crystal_μB": [{"Mn": 2.38}, {"Mn": 2.38}]}, "ground_state": {"method": "r²SCAN", "program": "dft", "energy_above_hull_meV_per_atom": 105, "magnetic_order": "antiferromagnetic"}, "notes_on_the_results": {"notes": ["In r²SCAN+U (U = 1.7 eV on Mn) the crystal is a metal. Here it's relaxed and cut without the U, which our slabs keep only for closed shells, or for magnets with a clear gap. The slab's d or f electrons may still have settled in other orbitals than the crystal's, which isn't checked directly.", "Another cut of this face gives 1.11 J/m², as the mean of its two sides."]}, "run_times": {"this_property": ["The learned potential PET-OMat, first guess at the structure, which DFT may not use (24 atoms): 10 s on 4 vCPUs (Intel Xeon).", "The learned potential PET-OMat, screening and relaxations of candidate slabs, 4 runs: from 96 s (at most 96 atoms, 1 face) to 3.3 min (at most 96 atoms, 9 faces) on 16 vCPUs (AMD EPYC), summing to 9.6 min.", "r²SCAN relaxation in a fixed cell, 4 runs (spin-polarised, cell with vacuum): from 4.7 min (48 atoms, 49 k-points, 7 steps) to 33 min (72 atoms, 28 k-points, 19 steps) on 16 vCPUs (Intel Xeon), summing to 78 min.", "r²SCAN single point, 8 runs (spin-polarised): from 2.5 min (24 atoms, 968 k-points) to 17 min (96 atoms, 70 k-points, cell with vacuum) on 16 vCPUs, summing to 62 min.", "Together these used 40 vCPU-hours.", "These runs were for 4 cuts of its faces together."]}}